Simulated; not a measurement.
{"formula": "Cu2ZnGeTeS3", "space_group": "Cm", "property": "elastic stiffness", "method": {"name": "r²SCAN, from the stresses under strains of about 1% with the atoms relaxed, at 0 K", "program": "dft", "known_error": "In our tests of r²SCAN on semiconductors and insulators without moments, the bulk modulus was typically 6% from the measured one (167 crystals), and the shear modulus 4%, mostly too high (57)."}, "notes": ["The constants are the independent ones, in Voigt's notation, with x along a and y in the plane of a and b.", "The first three moduli are a polycrystal's, as Hill's means of Reuss's and Voigt's bounds, and they give the sound speeds and the Debye temperature. The hydrostatic bulk modulus is a single crystal's, in the limit of zero pressure. The minimum conductivity is Cahill's estimate of what vibrations alone would carry in the same solid fully disordered, at high temperature, and isn't the crystal's.", "An elastically stable crystal can still have unstable vibrations.", "The values leave out spin–orbit coupling.", "The remaining notes are on the crystal's structure and ground state.", "r²SCAN puts Cu's and Ag's filled d levels too high, so such a compound's gap is typically 0.6 to 1.1 eV too narrow, and can close."], "values": {"bulk_modulus_GPa": 73.0, "shear_modulus_GPa": 33.2, "young_modulus_GPa": 86.5, "poisson_ratio": 0.3, "elastically_stable": true, "elastic_constants_GPa": {"C11": 132, "C12": 33.1, "C13": 59.4, "C22": 118, "C23": 60.1, "C33": 102, "C44": 45.8, "C55": 45.6, "C66": 20.6, "C15": -0.4, "C25": -0.6, "C35": 0.4, "C46": -0.9}, "density_g_per_cm3": 4.96, "hydrostatic_bulk_modulus_GPa": 72.9, "bulk_modulus_bounds_GPa": [72.9, 73.1], "shear_modulus_bounds_GPa": [30.7, 35.7], "universal_anisotropy_index": 0.83, "bulk_over_shear_modulus": 2.2, "young_moduli_along_x_y_z_GPa": [97.6, 82.6, 57.0], "linear_compressibilities_along_x_y_z_per_TPa": [4.39, 5.09, 4.23], "longitudinal_sound_speed_km_per_s": 4.86, "transverse_sound_speed_km_per_s": 2.59, "mean_sound_speed_km_per_s": 2.89, "debye_temperature_K": 315, "minimum_lattice_thermal_conductivity_W_per_m_K": 0.75}, "structure": {"cell": {"a": 7.785, "b": 7.657, "c": 6.694, "beta": 124.89}, "sites": [["Cu", "4b", 0, 0.2198, 0], ["Zn", "2a", 0.4911, 0, 0.457], ["Ge", "2a", 0.9678, 0, 0.4671], ["Te", "2a", 0.3682, 0, 0.7469], ["S", "2a", 0.8589, 0, 0.7168], ["S", "4b", 0.3564, 0.2598, 0.2177]], "relaxed_in": "r²SCAN", "starting_structure": "a calculated one from the Open Quantum Materials Database"}, "ground_state": {"method": "r²SCAN", "program": "dft", "energy_above_hull_meV_per_atom": 52, "magnetic_order": "none"}, "run_times": {"this_property": ["r²SCAN relaxation in a fixed cell for the elastic constants, 7 runs (8 atoms, 13×13×13 k-mesh): from 2.8 min (6 steps) to 15 min (5 steps) on 16 vCPUs, summing to 54 min.", "r²SCAN relaxation in a fixed cell for the elastic constants (8 atoms, 13×13×13 k-mesh, 6 steps): 59 s on one H100 GPU.", "Together these used 15 vCPU-hours and 59 s of an H100."]}}